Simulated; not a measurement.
{"formula": "SrZn3As3", "space_group": "P6_3/m", "property": "band gap", "method": {"name": "HSE06, without phonons or spin–orbit coupling", "program": "dft", "known_error": "In our tests HSE06 closed several narrow gaps, of up to 0.3 eV, and an optical one of 0.75 eV. A zero can also be false where the real crystal has a lower symmetry."}, "structure": {"cell": {"a": 9.73, "c": 4.182}, "sites": [["Sr", "2c", "1/3", "2/3", 0.25], ["Zn", "6h", 0.3915, 0.055, 0.25], ["As", "6h", 0.4079, 0.3149, 0.25]], "relaxed_in": "r²SCAN+rVV10", "starting_structure": "a calculated one from the Alexandria database"}, "values": {"band_gap_eV": 0.0}, "ground_state": {"method": "r²SCAN+rVV10", "program": "dft", "energy_above_hull_meV_per_atom": 140, "band_gap_eV": 0.0, "magnetic_order": "none"}, "run_times": {"this_property": ["HSE06 single point with band energies (14 atoms, 63 k-points, bands at 6 k-points): 61 s on 16 vCPUs (Intel Xeon)."]}}